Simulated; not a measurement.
{"formula": "Ca3Al2(SO4)(OH)2F8·2H2O", "space_group": "C2/c", "property": "refractive index and optical absorption", "method": {"name": "r²SCAN by independent particles, moved to HSE06's gap, without excitons, local fields, phonons or spin–orbit coupling", "program": "dft", "known_error": "In our tests on 54 crystals with direct gaps over 1.2 eV, it missed the refractive index measured below the gap by 3% on average, while Abbe numbers were about a quarter too high, and absorption near the edge was often only half the measured."}, "notes": ["The onsets share the error of HSE06's gap. In our tests on 19 crystals other than halides to which it gave over 6 eV, HSE06 missed the measured gap, mostly an edge of absorption, by 0.65 eV on average, and was usually too narrow.", "The remaining notes are on the crystal's structure and ground state.", "The gap in r²SCAN is typically 20 to 30% too narrow, by our tests."], "structure": {"cell": {"a": 13.948, "b": 8.591, "c": 9.937, "beta": 93.98}, "sites": [["Ca", "4e", 0, 0.0288, 0.25], ["Ca", "8f", 0.2468, 0.218, 0.1928], ["Al", "8f", 0.2016, 0.1007, 0.5128], ["H", "8f", 0.0525, 0.3658, 0.1271], ["H", "8f", 0.0631, 0.2374, 0.0195], ["H", "8f", 0.13, 0.362, 0.5713], ["S", "4e", 0, 0.6574, 0.25], ["O", "8f", 0.0345, 0.4402, 0.6418], ["O", "8f", 0.0725, 0.2572, 0.1157], ["O", "8f", 0.0782, 0.2389, 0.8089], ["O", "8f", 0.1918, 0.3107, 0.5637], ["F", "8f", 0.0905, 0.0466, 0.576], ["F", "8f", 0.1402, 0.1198, 0.3468], ["F", "8f", 0.2343, 0.0989, 0.9758], ["F", "8f", 0.2359, 0.4413, 0.3206]], "relaxed_in": "r²SCAN", "starting_structure": "a measured one from the Crystallography Open Database"}, "values": {"refractive_index_at_long_wavelengths": 1.49, "electronic_permittivity": 2.22, "refractive_index_at_589_nm": 1.5, "refractive_index_at_589_nm_by_polarisation": {"at 35° from a": 1.49, "along b": 1.5, "at 31° from c": 1.5}, "birefringence_at_long_wavelengths": 0.014, "birefringence_at_589_nm": 0.014, "abbe_number": 96, "onset_of_direct_absorption_at_1_per_μm_eV": 8.86, "onset_above_band_gap_eV": 1.05, "onset_of_direct_absorption_at_10_per_μm_eV": 9.41, "direct_absorption_at_589_nm_per_μm": 0, "efficiency_of_an_ideal_solar_cell_0.5_μm_thick_by_direct_absorption_percent": 0.0}, "measured": ["Measured: refractive index 1.463 (creedite, single crystal, at 589 nm, least principal value).", "Measured: refractive index 1.484 (creedite, single crystal, at 589 nm, greatest principal value).", "Measured: refractive index 1.461 (creedite, least principal value)."], "ground_state": {"method": "r²SCAN", "program": "dft", "energy_above_hull_meV_per_atom": 0, "magnetic_order": "none"}, "notes_on_the_results": {"notes": ["Every transition is moved up by 1.20 eV, which makes the least direct gap 7.82 eV, as in HSE06. That is also its band gap, to within 0.02 eV.", "The transition across r²SCAN's least direct gap, at Γ, is forbidden or nearly so: its Kane energy 2|p|²/m is under 0.01 eV. The first transition at that point whose mean Kane energy is 1 eV or more lies 1.48 eV higher.", "Direct absorption that is under 1 per μm, but can still matter in a thick piece, begins at the least direct gap of 7.82 eV.", "Some polarisation reaches 1 per μm at 8.70 eV, and at 9.07 eV all of them do, a spread of 0.37 eV. The first polarisation lies at 13° from c and the last along b, 90° apart.", "Up to 15 eV, the mean ε₂, smoothed by 0.1 eV, has a peak of 2.3 at 11.7 eV."]}, "run_times": {"this_property": ["HSE06 single point with band energies (56 atoms, 16 k-points, bands at 3 k-points): 49 s on 16 vCPUs (AMD EPYC).", "r²SCAN single point with independent-particle optics (56 atoms, 36 k-points, 340 bands, k·p interpolation between the k-points): 99 s on 16 vCPUs (AMD EPYC).", "r²SCAN single point with independent-particle optics (56 atoms, 36 k-points, 1 k-point for the optics, 138 empty bands): 32 s on 16 vCPUs (AMD EPYC).", "Together these used 48 vCPU-minutes."]}}